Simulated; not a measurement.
{"formula": "SrBPO5", "space_group": "P3_121", "property": "phonon spectrum", "method": {"name": "harmonic phonons by finite displacements in r²SCAN", "program": "The DFT code for the forces and phonopy 4.13 for the interpolation, with our own scripts for the force constants and sums", "known_error": "In our tests of r²SCAN on insulators without moments, the highest optical frequency at Γ, without any longitudinal shift, was typically 1.3% from the measured one (91 crystals) and the entropy at 298 K 1.2% (62), with nine in ten within about 6 and 4%, but one soft polar mode was 30% too low."}, "notes": ["The force constants are from frozen waves at 4 distinct wavevectors, on a superlattice that is at least 13 Å across.", "The LO–TO splitting is from Born charges and ε∞ found by perturbation theory with r²SCAN.", "The optical frequencies at Γ are without the shift of the longitudinal modes.", "The sums over the modes are given whether or not the crystal survives to each temperature, and leave out anharmonicity and thermal expansion.", "An instability between the calculated wavevectors could be missed, as could a weak one to a uniform strain.", "The Debye temperature is that of a Debye spectrum with the same mean frequency, and can lie far from the usual one, which rests on the sound waves.", "The dispersion's lines are in the reciprocal axes of the conventional cell, and run from Γ up to the wave that doubles the primitive cell. A point with * is interpolated, which is least sure for the lowest branches, and can make a real mode imaginary. At ζ = 0 the longitudinal modes have their shift for that direction.", "The remaining notes are on the crystal's structure and ground state.", "The gap in r²SCAN is typically 20 to 30% too narrow, by our tests."], "structure": {"cell": {"a": 6.864, "c": 6.823}, "sites": [["Sr", "3a", 0.3936, 0, "1/3"], ["B", "3a", 0.9013, 0, "1/3"], ["P", "3b", 0.4047, 0, "5/6"], ["O", "3b", 0.9557, 0, "5/6"], ["O", "6c", 0.1381, 0.5869, 0.3119], ["O", "6c", 0.1498, 0.3373, 0.0387]], "relaxed_in": "r²SCAN", "starting_structure": "a measured one from the Crystallography Open Database"}, "values": {"has_imaginary_modes": false, "highest_frequency_cm-1": 1269, "optical_frequencies_at_gamma_cm-1": [33, 86, 86, 105, 105, 106, 106, 126, 126, 128, 146, 158, 158, 189, 189, 190, 230, 232, 232, 270, 272, 272, 280, 280, 347, 364, 374, 374, 401, 401, 419, 466, 466, 514, 515, 515, 526, 547, 547, 547, 577, 577, 614, 649, 649, 671, 754, 754, 815, 867, 867, 885, 900, 900, 955, 955, 959, 1012, 1037, 1037, 1048, 1101, 1107, 1107, 1176, 1176, 1198, 1211, 1211], "highest_longitudinal_frequency_at_gamma_cm-1": 1269, "frequencies_at_zone_boundary_cm-1": {"M": [53, 76, 86, 88, 88, 91, 107, 121, 124, 126, 126, 133, 138, 150, 160, 160, 171, 173, 195, 214, 223, 230, 265, 265, 278, 283, 289, 344, 359, 363, 370, 391, 402, 434, 464, 468, 513, 516, 517, 545, 546, 550, 553, 571, 576, 608, 654, 655, 672, 754, 760, 815, 872, 878, 880, 900, 910, 959, 970, 989, 1012, 1042, 1054, 1070, 1093, 1110, 1132, 1186, 1192, 1193, 1210, 1214], "L": [66, 89, 93, 97, 104, 107, 112, 124, 125, 128, 134, 138, 144, 148, 166, 176, 177, 193, 224, 233, 236, 243, 257, 261, 292, 299, 301, 344, 349, 368, 382, 386, 405, 408, 423, 426, 510, 522, 523, 546, 549, 563, 574, 576, 594, 618, 626, 642, 665, 668, 816, 839, 844, 876, 888, 891, 944, 948, 968, 972, 995, 1004, 1089, 1093, 1102, 1114, 1141, 1169, 1170, 1194, 1225, 1232], "A": [69, 75, 79, 79, 104, 104, 118, 119, 119, 125, 126, 126, 148, 148, 155, 188, 188, 188, 219, 237, 237, 247, 257, 257, 297, 298, 298, 343, 343, 385, 386, 386, 409, 409, 420, 432, 513, 516, 516, 546, 546, 565, 576, 576, 598, 631, 631, 640, 668, 668, 808, 837, 837, 877, 900, 900, 916, 947, 965, 965, 1002, 1002, 1097, 1103, 1103, 1110, 1141, 1159, 1159, 1186, 1252, 1252]}, "dispersion_cm-1": {"(ζ, 0, 0)": {"ζ = 0": [0, 0, 0, 33, 86, 87, 105, 105, 106, 106, 126, 128, 133, 146, 158, 174, 189, 190, 214, 230, 232, 234, 270, 272, 272, 280, 281, 347, 364, 374, 374, 401, 404, 419, 466, 468, 514, 515, 526, 527, 547, 547, 548, 577, 578, 614, 649, 656, 671, 753, 762, 815, 867, 874, 885, 900, 915, 955, 959, 1009, 1012, 1037, 1048, 1085, 1101, 1107, 1117, 1176, 1189, 1198, 1211, 1225], "ζ = 1/4*": [39, 50, 58, 82, 91, 97, 101, 106, 113, 120, 123, 135, 143, 149, 154, 165, 174, 188, 192, 225, 227, 231, 266, 270, 279, 281, 284, 345, 361, 370, 372, 396, 401, 428, 466, 467, 515, 516, 516, 540, 547, 548, 550, 575, 577, 610, 652, 656, 672, 753, 762, 815, 871, 873, 883, 900, 913, 959, 962, 1000, 1012, 1039, 1051, 1079, 1096, 1108, 1126, 1179, 1190, 1199, 1208, 1221], "ζ = 1/2": [53, 76, 86, 88, 88, 91, 107, 121, 124, 126, 126, 133, 138, 150, 160, 160, 171, 173, 195, 214, 223, 230, 265, 265, 278, 283, 289, 344, 359, 363, 370, 391, 402, 434, 464, 468, 513, 516, 517, 545, 546, 550, 553, 571, 576, 608, 654, 655, 672, 754, 760, 815, 872, 878, 880, 900, 910, 959, 970, 989, 1012, 1042, 1054, 1070, 1093, 1110, 1132, 1186, 1192, 1193, 1210, 1214]}, "(ζ, ζ, 0)": {"ζ = 0": [0, 0, 0, 33, 86, 87, 105, 105, 106, 106, 126, 128, 133, 146, 158, 174, 189, 190, 214, 230, 232, 234, 270, 272, 272, 280, 281, 347, 364, 374, 374, 401, 404, 419, 466, 468, 514, 515, 526, 527, 547, 547, 548, 577, 578, 614, 649, 656, 671, 753, 762, 815, 867, 874, 885, 900, 915, 955, 959, 1009, 1012, 1037, 1048, 1085, 1101, 1107, 1117, 1176, 1189, 1198, 1211, 1225], "ζ = 1/3*": [54, 70, 83, 83, 96, 97, 97, 113, 113, 122, 130, 130, 130, 153, 153, 168, 186, 186, 199, 221, 223, 223, 262, 262, 283, 283, 288, 344, 361, 365, 365, 395, 395, 436, 466, 466, 513, 513, 516, 549, 549, 549, 552, 573, 573, 606, 655, 655, 672, 757, 757, 815, 876, 876, 880, 906, 906, 960, 979, 979, 1012, 1053, 1054, 1054, 1101, 1101, 1141, 1188, 1190, 1190, 1212, 1212], "ζ = 1/2": [53, 76, 86, 88, 88, 91, 107, 121, 124, 126, 126, 133, 138, 150, 160, 160, 171, 173, 195, 214, 223, 230, 265, 265, 278, 283, 289, 344, 359, 363, 370, 391, 402, 434, 464, 468, 513, 516, 517, 545, 546, 550, 553, 571, 576, 608, 654, 655, 672, 754, 760, 815, 872, 878, 880, 900, 910, 959, 970, 989, 1012, 1042, 1054, 1070, 1093, 1110, 1132, 1186, 1192, 1193, 1210, 1214]}, "(0, 0, ζ)": {"ζ = 0": [0, 0, 0, 34, 86, 86, 105, 106, 106, 107, 126, 126, 129, 158, 158, 189, 189, 189, 199, 230, 232, 232, 270, 272, 272, 280, 280, 355, 364, 374, 374, 401, 401, 419, 466, 466, 515, 515, 515, 526, 547, 547, 577, 577, 578, 616, 649, 649, 671, 753, 753, 823, 867, 867, 900, 900, 911, 955, 955, 959, 1037, 1037, 1048, 1085, 1101, 1107, 1107, 1176, 1176, 1211, 1211, 1269], "ζ = 1/4*": [42, 44, 71, 83, 92, 93, 106, 111, 113, 115, 124, 133, 153, 157, 162, 187, 188, 190, 202, 223, 236, 236, 256, 267, 274, 288, 292, 345, 364, 369, 383, 397, 408, 411, 450, 451, 514, 514, 517, 534, 546, 560, 565, 588, 592, 605, 643, 658, 672, 693, 794, 827, 852, 876, 897, 906, 910, 950, 959, 963, 1011, 1022, 1075, 1094, 1103, 1108, 1125, 1164, 1175, 1191, 1234, 1264], "ζ = 1/2": [69, 75, 79, 79, 104, 104, 118, 119, 119, 125, 126, 126, 148, 148, 155, 188, 188, 188, 219, 237, 237, 247, 257, 257, 297, 298, 298, 343, 343, 385, 386, 386, 409, 409, 420, 432, 513, 516, 516, 546, 546, 565, 576, 576, 598, 631, 631, 640, 668, 668, 808, 837, 837, 877, 900, 900, 916, 947, 965, 965, 1002, 1002, 1097, 1103, 1103, 1110, 1141, 1159, 1159, 1186, 1252, 1252]}}, "density_of_states": {"bin_width_cm-1": 100, "percent_of_modes": [7, 19, 12, 7, 5, 13, 6, 1, 8, 6, 6, 7, 3]}, "mean_frequency_cm-1": 538, "mean_frequency_by_element_cm-1": {"Sr": 128, "B": 837, "P": 650, "O": 538}, "debye_temperature_of_the_mean_frequency_K": 1033, "widest_gap_cm-1": 42, "branch_groups": [{"branches": 27, "range_cm-1": [0, 301], "kinetic_energy_percent": {"O": 55, "Sr": 33}}, {"branches": 9, "range_cm-1": [338, 468], "kinetic_energy_percent": {"O": 89}}, {"branches": 36, "range_cm-1": [510, 1269], "kinetic_energy_percent": {"O": 62, "B": 22, "P": 16}}], "zero_point_energy_meV_per_atom": 100.1, "vibrational_free_energy_meV_per_atom": {"50 K": 100, "100 K": 99, "200 K": 91, "298 K": 78, "600 K": 8, "1000 K": -135}, "vibrational_entropy_J_per_K_mol_atoms": {"50 K": 1.2, "100 K": 4.2, "200 K": 10.3, "298 K": 15.6, "600 K": 28.4, "1000 K": 39.8}, "isochoric_heat_capacity_J_per_K_mol_atoms": {"50 K": 2.7, "100 K": 6.4, "200 K": 11.5, "298 K": 15.2, "600 K": 21.0, "1000 K": 23.3}, "isochoric_specific_heat_at_298_K_J_per_g_K": 0.579, "mean_on_site_force_constant_N_per_m": {"Sr": 102, "B": 498, "P": 1047, "O": 380}, "rms_displacement_along_one_axis_at_298_K_Å": {"Sr": 0.086, "B": 0.077, "P": 0.068, "O": 0.098}, "rms_displacement_along_one_axis_at_0_K_Å": {"Sr": 0.041, "B": 0.052, "P": 0.04, "O": 0.058}, "rms_displacement_by_axis_at_298_K_Å": {"Sr": {"c": 0.087, "perpendicular to c": 0.085}, "B": {"c": 0.07, "perpendicular to c": 0.081}, "P": {"c": 0.067, "perpendicular to c": 0.068}, "O": {"c": 0.095, "perpendicular to c": 0.099}}}, "ground_state": {"method": "r²SCAN", "program": "dft", "energy_above_hull_meV_per_atom": 0, "magnetic_order": "none"}, "notes_on_the_results": {"notes": ["The zone's boundary is listed only where a wave doubles the cell. The softest mode there has 78% of its kinetic energy on O and 13% on Sr. O moves furthest."]}, "run_times": {"this_property": ["r²SCAN single point (24 atoms, 48 k-points): 18 s on 4 vCPUs (AMD EPYC).", "r²SCAN single point, 115 runs: from 8 s (24 atoms, 48 k-points) to 41 s (48 atoms, 24 k-points) on 16 vCPUs (AMD EPYC), summing to 37 min.", "r²SCAN DFPT permittivity and Born charges with their ground state (24 atoms, 48 k-points, further k-points of its own for the field's response): 15 s on 16 vCPUs (AMD EPYC).", "phonopy, phonon spectrum and thermal properties from given force constants (24 atoms): 9 s on 4 vCPUs (AMD EPYC).", "phonopy, phonon density of states from given force constants (24 atoms): 5 s on 4 vCPUs (AMD EPYC).", "phonopy, phonon dispersion from given force constants (24 atoms): 2 s on 4 vCPUs (AMD EPYC).", "Together these used 9.9 vCPU-hours."]}}